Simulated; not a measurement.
{"formula": "MoSi2", "space_group": "P6_222", "property": "core-level binding energy in X-ray photoemission", "of": {"line": "Mo 3d5/2"}, "method": {"name": "HSE06 without the valence electrons' spin–orbit coupling, with a core electron taken out of one atom in a supercell of 72 atoms, and the valence electrons relaxed (ΔSCF)", "program": "dft", "known_error": "In our tests without moments, this calculation in HSE06 put 15 measured lines of elements past Ti too low by 0.4 to 2.8 eV, so only differences between one element's crystals should be set against measurements."}, "notes": ["The hole leaves the supercell charged. The DFT code adds 0.07 eV for its periodic images, with the electrons' permittivity of 23.7 to 26.5 that it gives in r²SCAN.", "Counted from the valence band's top, an energy tells as much of that top as of the atom's charge, and a spectrum that is counted from the Fermi level would lie higher.", "The energies are the calculation's own, with no measured line to set their scale. In the supercell, the DFT code's search for a lower state of the electrons was off. Satellites, vibrations and surfaces are left out.", "The remaining notes are on the crystal's structure and ground state.", "A real form can lie above another if it is made at high pressure or temperature. DFT can also misrank two forms, as r²SCAN puts rutile above anatase, and hcp Co above bcc.", "In an intermetallic compound, boride, carbide or silicide of a transition metal, the gap in r²SCAN can be too wide as well as too narrow."], "structure": {"cell": {"a": 4.584, "c": 6.576}, "sites": [["Mo", "3c", 0.5, 0, 0], ["Si", "6i", 0.1639, 0.3278, 0]], "relaxed_in": "r²SCAN", "starting_structure": "a calculated one from the Materials Project"}, "values": {"binding_energy_from_the_valence_band_top_eV": 226.77, "counted_from": "the valence band's top"}, "ground_state": {"method": "r²SCAN", "program": "dft", "energy_above_hull_meV_per_atom": 30, "magnetic_order": "none"}, "notes_on_the_results": {"notes": ["The same calculation in plain r²SCAN gives 228.50 eV. Part of that difference is the core's own, and alike in all of the element's crystals.", "The remaining notes are on the crystal's structure and ground state.", "The crystal lies 30 meV per atom above another structure of this formula, a measured one (COD 1010282) in space group I4/mmm."]}, "run_times": {"this_property": ["HSE06 single point (9 atoms, 144 k-points): 24 s on 16 vCPUs (AMD EPYC).", "r²SCAN DFPT permittivity and Born charges with their ground state (9 atoms, 384 k-points, 1,152-point k-mesh for the density and further k-points of its own for the field's response): 35 s on 16 vCPUs (AMD EPYC).", "pydefect, image-charge correction: 2 s on 4 vCPUs (AMD EPYC).", "HSE06 ΔSCF core-level binding energy from a ground state and a spin-polarised core-hole run (72 atoms, 18 k-points): 35 min on 32 vCPUs (Intel Xeon).", "r²SCAN single point (9 atoms, 144 k-points): 6 s on 4 vCPUs (AMD EPYC).", "r²SCAN ΔSCF core-level binding energy from a ground state and a spin-polarised core-hole run (72 atoms, 18 k-points): 2.4 min on 16 vCPUs (AMD EPYC).", "Together these used 20 vCPU-hours."]}}